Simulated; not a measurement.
{"formula": "K3Na3GeI8", "space_group": "R-3m", "property": "electric field gradients and quadrupole couplings", "method": {"name": "r²SCAN+rVV10", "program": "dft", "known_error": "In our tests on 74 crystals, 83 quadrupole couplings of various elements lay typically 10% from the measured ones, and within 25% four times in five, though small ones can be far off."}, "notes": ["The gradients are for atoms at rest. Vzz is the tensor's principal value of largest size. A coupling is the size of eQVzz/h, for the isotope's tabulated quadrupole moment Q (Stone, IAEA, INDC(NDS)-0833, 2021). A site's number counts its element's sites in the structure's order.", "Spin–orbit coupling is left out, which can move the gradients at and beside I. In our tests it moved some heavy elements' by next to nothing, and Bi's in Bi₂Se₃ by over half.", "The remaining notes are on the crystal's structure and ground state.", "The gap of a halide in r²SCAN+rVV10 is typically 25 to 35% too narrow, by our tests.", "With spin–orbit coupling a gap in r²SCAN+rVV10 is usually too narrow, so it needn't be nearer the real one than the gap without."], "values": {"sites": {"K": {"Vzz_1e21_V_per_m2": -0.84, "asymmetry": 0.27, "isotope": "39K", "quadrupole_coupling_size_MHz": 1.23, "highest_NQR_line_MHz": 0.622}, "Na": {"Vzz_1e21_V_per_m2": 0.145, "asymmetry": 0.45, "isotope": "23Na", "quadrupole_coupling_size_MHz": 0.365, "highest_NQR_line_MHz": 0.189}, "Ge": {"Vzz_1e21_V_per_m2": 0.181, "asymmetry": 0.0, "isotope": "73Ge", "quadrupole_coupling_size_MHz": 0.857, "highest_NQR_line_MHz": 0.143}, "I1": {"Vzz_1e21_V_per_m2": 2.19, "asymmetry": 0.0, "Vzz_axis": "along c", "isotope": "127I", "quadrupole_coupling_size_MHz": 36.4, "highest_NQR_line_MHz": 10.9}, "I2": {"Vzz_1e21_V_per_m2": 19.0, "asymmetry": 0.11, "Vzz_axis": "towards a neighbouring Ge", "isotope": "127I", "quadrupole_coupling_size_MHz": 316, "highest_NQR_line_MHz": 94.4}}}, "structure": {"cell": {"a": 9.195, "c": 23.938}, "sites": [["K", "9d", 0.5, 0, 0.5], ["Na", "9e", 0.5, 0, 0], ["Ge", "3a", 0, 0, 0], ["I", "6c", 0, 0, 0.2585], ["I", "18h", 0.1589, 0.8411, 0.0713]], "relaxed_in": "r²SCAN+rVV10", "starting_structure": "a calculated one from the Alexandria database"}, "ground_state": {"method": "r²SCAN+rVV10", "program": "dft", "energy_above_hull_meV_per_atom": 21, "magnetic_order": "none"}, "notes_on_the_results": {"notes": ["By Löwdin's projections, I1's p orbital along the axis of Vzz holds 1.91 electrons, and the two across it 1.91 each on average; I2's p orbital along the axis of Vzz holds 1.73 electrons, and the two across it 1.91 each on average. These counts move charge from anions to cations, so they compare only between sites with like neighbours, and to about 0.03 electron. In our tests an imbalance of under 0.2 electron followed the gradient poorly."]}, "run_times": {"this_property": ["r²SCAN+rVV10 single point with electric field gradients (15 atoms, 4×4×4 k-mesh): 55 s on 4 vCPUs (Intel Xeon).", "r²SCAN+rVV10 single point (15 atoms, 4×4×4 k-mesh): 71 s on 4 vCPUs (Intel Xeon).", "Together these used 8.4 vCPU-minutes."]}}